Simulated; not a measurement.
{"formula": "Mg4Ag5Au", "space_group": "C2/m", "property": "electric field gradients and quadrupole couplings", "method": {"name": "r²SCAN", "program": "dft", "known_error": "These runs use's own PAW data, which differ from the ground state's."}, "notes": ["The gradients are for atoms at rest. Vzz is the tensor's principal value of largest size. A coupling is the size of eQVzz/h, for the isotope's tabulated quadrupole moment Q (Stone, IAEA, INDC(NDS)-0833, 2021). A site's number counts its element's sites in the structure's order.", "Spin–orbit coupling is left out, which can move the gradients at and beside Au. In our tests it moved some heavy elements' by next to nothing, and Bi's in Bi₂Se₃ by over half."], "caution": "Some of these results are doubtful; see the notes after them.", "values": {"sites": {"Mg1": {"Vzz_1e21_V_per_m2": 0.28, "asymmetry": 0.6, "isotope": "25Mg", "quadrupole_coupling_size_MHz": 1.32, "highest_NQR_line_MHz": 0.374}, "Mg2": {"Vzz_1e21_V_per_m2": 0.19, "asymmetry": 0.35, "isotope": "25Mg", "quadrupole_coupling_size_MHz": 0.917, "highest_NQR_line_MHz": 0.269}, "Ag1": {"Vzz_1e21_V_per_m2": -2.85, "asymmetry": 0.07}, "Ag2": {"Vzz_1e21_V_per_m2": -1.87, "asymmetry": 0.09}, "Ag3": {"Vzz_1e21_V_per_m2": 1.91, "asymmetry": 0.63}, "Au": {"Vzz_1e21_V_per_m2": -9.48, "asymmetry": 0.19, "Vzz_axis": "along c (towards a neighbouring Ag)", "isotope": "197Au", "quadrupole_coupling_size_MHz": 125, "highest_NQR_line_MHz": 63.1}}}, "structure": {"cell": {"a": 14.02, "b": 4.606, "c": 5.719, "beta": 106.37}, "sites": [["Mg", "4i", 0.1947, 0, 0.7962], ["Mg", "4i", 0.405, 0, 0.6095], ["Ag", "2a", 0, 0, 0], ["Ag", "4i", 0.2046, 0, 0.3027], ["Ag", "4i", 0.3951, 0, 0.094], ["Au", "2c", 0, 0, 0.5]], "relaxed_in": "r²SCAN", "starting_structure": "a calculated one from the Alexandria database"}, "ground_state": {"method": "r²SCAN", "program": "dft", "energy_above_hull_meV_per_atom": 31, "magnetic_order": "none"}, "notes_on_the_results": {"notes": ["At Au, a coarser mesh of k-points changes the gradient by 6%.", "By Löwdin's projections in the DFT code, Au's d orbitals hold 9.83 electrons, and dxy + dx²−y² − (dxz + dyz)/2 − dz² is 0.00, with z along the axis of Vzz. These counts move charge from anions to cations, so they compare only between sites with like neighbours, and to about 0.03 electron. A positive imbalance makes Vzz more positive, but uneven p orbitals, which aren't counted, often outweigh it.", "The gradient at Au is less sure than the known error says. Those of linear gold(I) were 11 to 38% too small, and those of square-planar gold(III) up to 1.9 mm/s off, most of all where the measured one is near zero.", "At Mg1, Mg2, Ag1, Ag2 and Ag3, a coarser mesh of k-points may change the gradient by up to a quarter, or by 0.04 × 10²¹ V/m² where it is small."]}, "run_times": {"this_property": ["r²SCAN single point with electric field gradients (10 atoms, 2,520 k-points): 91 s on 16 vCPUs (Intel Xeon).", "r²SCAN single point with electric field gradients on a coarser k-mesh as a check (10 atoms, 1,188 k-points): 2.5 min on 4 vCPUs (Intel Xeon).", "r²SCAN single point (10 atoms, 576 k-points): 20 s on 16 vCPUs (AMD EPYC).", "Together these used 40 vCPU-minutes."]}}